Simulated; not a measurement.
{"formula": "Ag5AuGa2", "space_group": "Immm", "property": "optical response and colour of a metal", "method": {"name": "r²SCAN", "program": "dft", "known_error": "In our tests on 21 metals, its reflectance near 633 nm missed the measured one by 4 percentage points in the median, but by 19 to 28 in copper, TiN and AuAl₂, and in an earlier test by 38 in VN."}, "notes": ["The spectrum is that of independent particles, without local fields or spin–orbit coupling. The free electrons' damping isn't calculated, but taken as 0.1 eV. The transitions between bands are smeared by 0.1 eV, and their lifetimes, which would smooth peaks and dips, are left out.", "A reflectance is a flat surface's at normal incidence, and the colour is that of its mirror reflection in daylight. They and ε are means over polarisations. The film is free-standing and has that mean ε, and the sunlight is AM1.5G. The sphere is far smaller than the wavelength, and a value for a range is a mean over photon energy.", "r²SCAN puts the filled d bands of Ag too high, so any transitions from them begin too low, in a true metal by some tenths of an eV.", "The lowest plasmon is taken as the first energy at which ε₁ rises through zero with an ε₂ under 2, or under 5 if that zero is sharp."], "structure": {"cell": {"a": 2.898, "b": 8.977, "c": 10.465}, "sites": [["Ag", "2a", 0, 0, 0], ["Ag", "8l", 0, 0.2685, 0.3676], ["Au", "2d", 0.5, 0, 0.5], ["Ga", "4i", 0, 0, 0.2628]], "relaxed_in": "r²SCAN", "starting_structure": "a calculated one from the Alexandria database"}, "values": {"unscreened_plasma_energy_of_free_electrons_eV": 7.4, "least_unscreened_plasma_energy_over_polarisations_eV": 6.91, "polarisation_of_plasmon_and_onset": "along c", "lowest_plasmon_eV": null, "interband_onset_eV": null, "reflectance_percent": {"450 nm": 69, "550 nm": 71, "633 nm": 75, "650 nm": 75}, "permittivity_at_633_nm": {"ε1": -17, "ε2": 16}, "interband_ε2": {"0.5 eV": 62, "0.75 eV": 39, "1 eV": 29, "1.25 eV": 24, "1.5 eV": 19, "2 eV": 15, "3 eV": 7.4, "5 eV": 4.0}, "plasmonic_quality_−ε1/ε2_at_633_nm": 1.1, "colour_CIELAB": {"L*": 88, "a*": 1, "b*": 3, "C*": 3}, "sunlight_absorbed_by_an_opaque_piece_percent": 23, "daylight_through_a_10_nm_film_percent": 26, "width_of_hyperbolic_range_eV": 0.0, "absorption_of_a_small_sphere_in_water_um2_per_um3": {"400 to 700 nm": 17, "700 to 1350 nm": 3.0}, "mean_interband_ε2_from_800_to_2500_nm": 32}, "ground_state": {"method": "r²SCAN", "program": "dft", "energy_above_hull_meV_per_atom": 79, "magnetic_order": "none"}, "notes_on_the_results": {"notes": ["The free electrons' plasma energy is 7.40 eV (6.9 along a, 7.6 along b and 7.7 along c). The plasmon is given for light polarised along c, where the crystal conducts best. That polarisation's ε₁ first rises through zero at 8.71 eV, but with an ε₂ of 2.4 that is too damped to count as a plasmon. With such a loss a zero counts only if its width is under a fifth of its energy, and this one's width is more than that energy. That polarisation has no plasmon up to 22 eV.", "For light polarised along c, the ε₂ of the transitions between bands is already over 1 at 0.3 eV, the lowest energy that is looked at, so no onset is given.", "At 633 nm, depending on the polarisation, it reflects 73% along a, 75% along b and 77% along c, a contrast of 4 points.", "The absorption of a small sphere of it in water has no strong, clear peak between 0.5 and 5 eV, but rises to 115 μm² per μm³ by 5 eV. The sphere's plasmon needs ε₁ near −3.5 and a small ε₂."]}, "run_times": {"this_property": ["r²SCAN single point with independent-particle optics (8 atoms, 576 k-points, 288-point k-mesh for the optics, 113 bands, k·p interpolation between the k-points): 1.7 min on 4 vCPUs (AMD EPYC)."]}}